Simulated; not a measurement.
{"material": "amorphous Si₅₀Mg₂₇Y₂₃ oxide", "nominal_atomic_percent": {"Mg": 10.33, "O": 61.76, "Si": 19.12, "Y": 8.8}, "how_its_cells_were_made": "The learned potential PET-MAD-S 1.6 cooled 6 melts of about 99 atoms (starting temperature 3800 to 4200 K) at 83 to 93 K/ps, with its pressure corrected to DFT's, to 45% of their starting temperature, and then to 300 K in a few ps. VASP, in r²SCAN+rVV10 without spin, then relaxed each glass's atoms and volume at 0 K. Springs kept the hot anions from pairing. So fast a quench leaves more disorder than a real glass has, and the composition may really crystallise or unmix.", "cell": "Number 6 of 6. One cell's values scatter about the glass's.", "atoms_in_the_cell": {"Mg": 11, "O": 61, "Si": 19, "Y": 8}, "structure": {"method": "A learned potential's quench, last relaxed in r²SCAN+rVV10 by our DFT code.", "cubic_cell_side_angstrom": 10.685, "positions_angstrom": {"Mg": [[3.76, 2.22, 0.99], [2.28, 8.45, 3.75], [8.42, 6.32, 3.75], [0.99, 3.06, 1.28], [4.0, 0.23, 9.13], [3.83, 3.11, 3.61], [4.86, 6.39, 2.18], [8.95, 4.9, 9.38], [10.51, 7.19, 6.05], [6.59, 7.64, 10.26], [7.85, 9.27, 5.59]], "O": [[9.9, 5.52, 7.71], [9.13, 2.91, 8.66], [6.75, 10.38, 2.62], [2.94, 10.18, 3.07], [9.39, 10.59, 5.33], [1.16, 10.63, 6.58], [9.61, 9.39, 10.53], [5.63, 10.35, 10.36], [5.02, 6.16, 4.82], [7.22, 8.98, 8.84], [5.12, 8.17, 3.2], [3.24, 0.32, 0.35], [0.1, 3.76, 5.9], [9.76, 10.38, 8.14], [10.0, 3.48, 3.55], [0.82, 0.67, 4.14], [9.16, 5.68, 2.02], [7.66, 6.45, 9.05], [0.71, 10.47, 1.24], [1.5, 5.89, 6.68], [9.9, 2.53, 0.81], [5.04, 1.56, 2.6], [7.45, 5.23, 5.28], [5.28, 2.63, 10.66], [10.22, 5.99, 4.54], [9.18, 9.87, 2.37], [2.97, 6.46, 9.56], [7.58, 4.09, 0.01], [0.8, 8.38, 7.89], [3.58, 8.91, 8.86], [10.14, 6.27, 10.32], [8.76, 7.86, 6.66], [3.63, 4.17, 8.43], [4.67, 7.74, 0.43], [7.95, 8.21, 3.87], [1.3, 10.65, 9.35], [7.26, 8.21, 1.28], [3.64, 4.56, 2.19], [2.32, 2.1, 2.47], [0.66, 8.7, 4.88], [4.79, 6.43, 7.77], [5.28, 3.57, 4.88], [7.63, 2.08, 3.43], [1.75, 4.61, 3.94], [6.1, 8.31, 5.84], [6.47, 3.44, 8.46], [3.21, 1.72, 8.13], [2.26, 2.86, 10.44], [1.03, 5.23, 1.53], [2.78, 6.9, 2.72], [6.07, 0.53, 4.94], [7.54, 2.1, 6.6], [7.58, 1.03, 9.15], [3.26, 1.6, 4.82], [1.15, 3.6, 8.22], [5.31, 5.25, 10.12], [3.51, 8.24, 5.29], [0.05, 7.8, 1.76], [5.53, 0.24, 7.85], [6.47, 5.14, 2.89], [2.19, 8.62, 0.31]], "Si": [[7.7, 2.39, 8.15], [0.51, 4.71, 7.23], [5.0, 7.83, 4.77], [2.38, 0.92, 3.63], [6.34, 1.07, 3.46], [6.52, 10.42, 9.03], [6.13, 3.8, 10.06], [10.22, 9.28, 1.31], [10.4, 6.27, 1.2], [3.39, 7.94, 10.14], [2.31, 5.39, 2.59], [1.88, 10.21, 0.16], [0.61, 10.0, 7.96], [0.29, 10.23, 5.21], [0.18, 4.53, 4.43], [4.21, 5.53, 8.97], [6.07, 4.93, 4.46], [7.76, 9.05, 2.52], [2.54, 3.01, 8.84]], "Y": [[9.71, 1.06, 9.94], [6.98, 6.6, 7.01], [9.11, 2.07, 5.1], [2.83, 7.54, 7.19], [4.95, 1.76, 6.34], [9.31, 7.95, 8.84], [4.8, 9.82, 1.68], [8.35, 3.6, 1.95]]}}, "density": {"method": "The volume that VASP's r²SCAN+rVV10 gave after the learned potential's quench.", "known_error": "It was 4% from the measured density (root mean square) in 45 oxide glasses and dense films.", "g_per_cm3": 3.39}, "thermal_conductivity": {"method": "Calculated by the harmonic theory of Allen and Feldman, in r²SCAN+rVV10 without spin, by our plane-wave PAW DFT code. That relaxed the cell's atoms again at its volume, to 0.003 eV/Å, and found its force constants by perturbation theory, at 500 eV and Γ. They were interpolated to 4×4×4 wavevectors, with the long-ranged forces of the Born charges. A mode's diffusivity sums its couplings to the others by the heat flux, and we gave that sum's delta function a Gaussian's standard deviation of 1.4 meV, which is four spacings of the lower half of the modes. The modes have Bose–Einstein statistics, and the structure is frozen at every temperature. Anharmonicity, the long free paths of sound waves, any electrons' heat and a film's interfaces are left out.", "known_error": "It usually reads low, and it failed its check on films. For about 55 bulk oxide glasses at room temperature, it gave a median 0.8 of the measured value, and 0.65 to 1.1 for eight in ten. About a quarter of those were measured as diffusivities, which we multiplied by our own heat capacities. For 19 oxide and nitride films the median was 0.8 too, but that range was 0.5 to 1.6, and it predicted the changes between one laboratory's films no better than assuming none. In–Zn and In–Ga–Zn oxides read 0.45 to 0.75, and no oxide of Hf or Zr could be checked. Other temperatures are nearly unchecked, and the cold values can be much lower still, as Si₃N₄'s was at 100 K.", "at_300_k_w_per_m_k": 0.87, "along_x_y_and_z_at_300_k_w_per_m_k": [0.879, 0.883, 0.849], "by_temperature_w_per_m_k": {"100 K": 0.435, "150 K": 0.608, "200 K": 0.727, "250 K": 0.81, "300 K": 0.87, "400 K": 0.95, "500 K": 0.998, "600 K": 1.03}}, "dielectric_response": {"method": "Perturbation theory in r²SCAN+rVV10 by our DFT code, on a shifted 2×2×2 mesh, with the ions' part from the harmonic modes at Γ. One soft mode can dominate that part in a cell.", "known_error": "These weren't themselves checked against measurements. In 356 oxide cells both constants were a median 2% above those of a method in VASP, whose static constant erred by about 25% against measured oxides. That one was 1.6 to 1.8 times too high for five of nine films with much La or Zr, and only 0.4 to 0.6 of the four highest measured constants, those of Nb₂O₅, SrTa₂O₆, LaLuO₃ and a bismuth borate.", "electronic_dielectric_constant": 2.84, "static_dielectric_constant": 10.4, "mean_born_charges_e": {"Mg": 2.08, "O": -1.83, "Si": 3.13, "Y": 3.64}}, "run_times": ["r²SCAN+rVV10 relaxation, perturbation theory with a field and Allen–Feldman sums in our DFT code (99 atoms): 402 s on 16 vCPUs (AMD EPYC)."]}